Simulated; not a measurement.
{"formula": "KLiZrTe3", "space_group": "P2_1/m", "property": "electric field gradients and quadrupole couplings", "method": {"name": "r²SCAN+rVV10", "program": "dft", "known_error": "In our tests on 74 crystals, 83 quadrupole couplings of various elements lay typically 10% from the measured ones, and within 25% four times in five, though small ones can be far off."}, "notes": ["The gradients are for atoms at rest. Vzz is the tensor's principal value of largest size. A coupling is the size of eQVzz/h, for the isotope's tabulated quadrupole moment Q (Stone, IAEA, INDC(NDS)-0833, 2021). A site's number counts its element's sites in the structure's order.", "Spin–orbit coupling is left out, which can move the gradients at and beside Te. In our tests it moved some heavy elements' by next to nothing, and Bi's in Bi₂Se₃ by over half.", "The remaining notes are on the crystal's structure and ground state.", "Without spin–orbit coupling, a narrow gap in r²SCAN+rVV10 of a compound of Sb, Te, Hg or Tl can be too wide as well as too narrow.", "With spin–orbit coupling a gap in r²SCAN+rVV10 is usually too narrow, so it needn't be nearer the real one than the gap without."], "caution": "Some of these results are doubtful; see the notes after them.", "values": {"sites": {"K": {"Vzz_1e21_V_per_m2": -0.4, "asymmetry": 0.84, "isotope": "39K", "quadrupole_coupling_size_MHz": 0.587, "highest_NQR_line_MHz": 0.326}, "Li": {"Vzz_1e21_V_per_m2": 0.02, "asymmetry": 0.22, "Vzz_axis": "at 40° to its shortest bond (to Te)", "isotope": "7Li", "quadrupole_coupling_size_MHz": 0.02, "highest_NQR_line_MHz": 0.01}, "Zr": {"Vzz_1e21_V_per_m2": -3.19, "asymmetry": 0.11, "isotope": "91Zr", "quadrupole_coupling_size_MHz": 13.6, "highest_NQR_line_MHz": 4.06}, "Te1": {"Vzz_1e21_V_per_m2": 4.88, "asymmetry": 0.49}, "Te2": {"Vzz_1e21_V_per_m2": 5.09, "asymmetry": 0.94}, "Te3": {"Vzz_1e21_V_per_m2": 5.12, "asymmetry": 0.51}}}, "structure": {"cell": {"a": 9.189, "b": 4.243, "c": 10.136, "beta": 107.98}, "sites": [["K", "2e", 0.2171, 0.25, 0.2621], ["Li", "2e", 0.0777, 0.25, 0.6004], ["Zr", "2e", 0.6824, 0.25, 0.1597], ["Te", "2e", 0.114, 0.25, 0.8761], ["Te", "2e", 0.5442, 0.25, 0.8508], ["Te", "2e", 0.7644, 0.25, 0.4523]], "relaxed_in": "r²SCAN+rVV10", "starting_structure": "a calculated one from the Alexandria database"}, "ground_state": {"method": "r²SCAN+rVV10", "program": "dft", "energy_above_hull_meV_per_atom": 1, "magnetic_order": "none"}, "notes_on_the_results": {"notes": ["Where the asymmetry is near 1, Vzz's sign and axis say little."]}, "run_times": {"this_property": ["r²SCAN+rVV10 single point with electric field gradients (12 atoms, 120 k-points): 13 s on 16 vCPUs (Intel Xeon)."]}}